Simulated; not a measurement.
{"formula": "IrPdSb", "space_group": "P2_1/m", "property": "electric field gradients and quadrupole couplings", "method": {"name": "r²SCAN", "program": "our DFT code", "known_error": "These runs use's own PAW data, which differ from the ground state's."}, "notes": ["The gradients are for atoms at rest. Vzz is the tensor's principal value of largest size. A coupling is the size of eQVzz/h, for the isotope's tabulated quadrupole moment Q (Stone, IAEA, INDC(NDS)-0833, 2021).", "Spin–orbit coupling is left out, which can move the gradients at and beside Ir and Sb. In our tests it moved some heavy elements' by next to nothing, and Bi's in Bi₂Se₃ by over half."], "caution": "Some of these results are doubtful; see the notes after them.", "structure": {"cell": {"a": 4.14, "b": 4.051, "c": 6.361, "beta": 96.1}, "sites": [["Ir", "2e", 0.2495, 0.25, 0.4976], ["Pd", "2e", 0.8305, 0.25, 0.8454], ["Sb", "2e", 0.705, 0.25, 0.2373]], "relaxed_in": "r²SCAN", "starting_structure": "a calculated one from the Alexandria database"}, "values": {"sites": {"Ir": {"Vzz_1e21_V_per_m2": 7.18, "asymmetry": 0.16, "Vzz_axis": "at 51° to its shortest bond (to Sb)", "isotope": "191Ir", "quadrupole_coupling_size_MHz": 142, "highest_NQR_line_MHz": 71.2}, "Pd": {"Vzz_1e21_V_per_m2": -5.03, "asymmetry": 0.12, "isotope": "105Pd", "quadrupole_coupling_size_MHz": 80.2, "highest_NQR_line_MHz": 24.0}, "Sb": {"Vzz_1e21_V_per_m2": -14.6, "asymmetry": 0.13, "isotope": "121Sb", "quadrupole_coupling_size_MHz": 191, "highest_NQR_line_MHz": 57.1}}}, "ground_state": {"method": "r²SCAN", "program": "our DFT code", "energy_above_hull_meV_per_atom": 91, "magnetic_order": "none"}, "notes_on_the_results": {"notes": ["By Löwdin's projections in our DFT code, Ir's d orbitals hold 8.21 electrons, and dxy + dx²−y² − (dxz + dyz)/2 − dz² is −0.12, with z along the axis of Vzz. These counts move charge from anions to cations, so they compare only between sites with like neighbours, and to about 0.03 electron. A positive imbalance makes Vzz more positive, but uneven p orbitals, which aren't counted, often outweigh it.", "The gradient at Pd is what is left of large parts that cancel. In our repeats of gradients over 0.3 × 10²¹ V/m² that passed our other checks, our DFT code's and VASP's sizes differed by over a quarter at 3 of 36 sites of Pd.", "The gradient at Ir is less sure than the known error says.", "At Pd and Sb, a coarser mesh of k-points may change the gradient by up to a quarter, or by 0.04 × 10²¹ V/m² where it is small."]}, "run_times": {"this_property": ["Our DFT code, r²SCAN single point with electric field gradients (6 atoms, 3,600 k-points): 50 s on 16 vCPUs (Intel Xeon).", "Our DFT code, r²SCAN single point with electric field gradients on a coarser k-mesh as a check (6 atoms, 1,664 k-points): 83 s on 4 vCPUs (Intel Xeon).", "Our DFT code, r²SCAN single point (6 atoms, 792 k-points): 52 s on 4 vCPUs (Intel Xeon).", "Together these used 22 vCPU-minutes."]}}